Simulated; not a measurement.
{"series": "XPS lines: the dangling bonds of one stack, in a stack of SiO₂ on Si(111)", "what_changes": "its site. The atom with the hole differs too, as each member says", "about": "These values are gathered from the members' own records, and the series may have further members that aren't given here. A pair of members is compared in the methods that have both. The methods disagree on it if two put it in opposite orders, each by more than any stated margin, and it's otherwise too close to tell if one is within that margin. Signs are counted likewise. A percentage is null where the mean size is within the margin. Agreement between methods doesn't show that they're right.", "quantities": [{"quantity": "the change that the defect makes in an atom's O 1s binding energy, in eV, with the defect in charge +1", "methods_and_checks": ["XPS binding energies by ΔSCF in VASP 6.6.1, with plane waves to 420 eV and PAW potentials, in the screened hybrid HSE06, the meta-GGA r²SCAN and the GGA PBEsol, each self-consistent. A binding energy is the total energy with one core electron taken from one atom, less the ground state's, with the atoms held. The valence electrons relax about the hole. The hole is spherical and has no spin, and the other core electrons are frozen, so there are no multiplets, spin–orbit splittings, satellites or widths. The structures were relaxed beforehand in our DFT code's HSE06. The runs have the one k-point (¼, ¼, ¼). The electron leaves the cell, and the hole's periodic images are removed by this study's own solution of Komsa and Pasquarello's model, with the layers' calculated optical permittivities. That leaves a lone hole at its nearest interface, with the thick layer on each side going on for ever, and with any layer of under 8.5 Å between them as it is. No layer has free carriers. The defect has the lowest form that a search found near its site, from starts that were built by rule or proposed by learned potentials. It's named as it was built, and its bonds show what it became. Only a few of the added and near atoms have a hole. Most near ones were picked for a bond to an added atom or for the largest change of their potential in our DFT code, so they aren't typical. Each charge has the spin that a search for lower electronic states found in our DFT code, and keeps it with the hole. Of the charges that stayed at the defect, those given are up to three that HSE06 has lowest as the Fermi level crosses the gap of Si, with the one at its top, and the neutral one of a bare O vacancy. None under −4 was tried, and those over +4 only for some impurities and added protons. The defect's own images are removed by that model too, with static permittivities, and its cell is lined up with the clean stack at the far atoms. Each binding energy is calculated as a difference from the same line in a gas, and put on an absolute scale by the measured O 1s at 539.9 eV in H₂O (as given in Huang, J. Chem. Theory Comput., 20, 7990, 2024). A shift uses no measured value. The valence edge of Si is its bulk's, at the layer's middle in the clean stack, in each functional's own bands, and a crystal's includes spin–orbit coupling. Its distance from this cell's last filled level is our DFT code's, with r²SCAN's for PBEsol. A measurement from the Fermi level is higher by that level's height over the edge. Against measurements, this study's HSE06 values (r²SCAN's at metals) were off on average by 0.32 eV (28.4%) in 55 shifts of atoms at interfaces or defects (with the right sign in 50 of the 51 of 0.3 eV or more), 0.33 eV (12.1%) in 16 shifts between layers (with the right sign in 16 of the 16 of 0.3 eV or more) and 0.42 eV (42% of a typical shift of 1 eV) in 38 lines counted from another element's or from a metal's Fermi level. Our marks are 25% with nine right signs in ten for each of the first two groups, and 0.5 eV for the third. By those, the first misses. Without GeO₂'s values, whose miss led us to change Ge's PAW file, the first group was 0.29 eV (26.6%) off, and the first misses. 49 more measured values have no calculated one. A measured peak's assignment to a bonding is itself often inferred, and some were measured on another shell, as Ga's and Ge's 3d. Of the shifts in the first two groups, O's 12 were 0.50 eV (32.1%) off. As a test of the frozen core, HSE06's shifts between gas molecules were set against all-electron ΔSCF in PySCF: O 1s was, on average over 15 shifts, 0.02 eV (1%) off. Each value is one atom's, in one small model, and atoms of one bonding differ by a few tenths of an eV in a glass. The core is frozen but for the hole."], "members": [{"member": "a dangling bond on O, backed by one Si (built at H153), 4.2 Å into the amorphous SiO₂ from interface 1: O152, 0.0 Å from the defect's centre, with bonds to two Si", "note": "With the defect in charge +1, the defect has rebonded, and left the site at which it was built; Si146 lies 1.4 Å from its own site in the clean stack.", "HSE06": -0.15, "r²SCAN": -0.16, "PBEsol": -0.15}, {"member": "a dangling bond on Si, backed by three Si (a centre of the Pb family) (built at H145), 1.5 Å into the Si from interface 1: O240, 3.8 Å from the defect's centre, with bonds to two Si", "HSE06": 0.36, "r²SCAN": 0.3}, {"member": "a dangling bond on Si, backed by three Si (a centre of the Pb family) (built at H148), 1.2 Å into the Si from interface 2: O226, 4.1 Å from the defect's centre, with bonds to two Si", "HSE06": 0.34, "r²SCAN": 0.29}, {"member": "a dangling bond on Si, backed by three Si (a centre of the Pb family) (built at H149), 1.3 Å into the Si from interface 2: O218, 4.1 Å from the defect's centre, with bonds to two Si", "HSE06": 0.37, "r²SCAN": 0.32}, {"member": "a dangling bond on Si, backed by two O and one Si (built at H147), 1.2 Å into the amorphous SiO₂ from interface 1: O199, 1.6 Å from the defect's centre, with bonds to two Si", "HSE06": 1.38}], "agreement": {"margin": 0.1, "all methods": {"on_each_member's_sign": {"agree": 4, "disagree": 0}, "on_each_pair's_order": {"agree": 3, "disagree": 0, "too_close_to_tell": 3}}, "r²SCAN against HSE06": {"on_each_member's_sign": {"agree": 4, "disagree": 0}, "on_each_pair's_order": {"agree": 3, "disagree": 0, "too_close_to_tell": 3}, "mean_difference": -0.0425, "mean_absolute_difference_as_percent_of_the_mean_size": 13.9, "mean_absolute_difference_in_changes_between_members_as_percent_of_their_mean_size": 9.5}}}, {"quantity": "the change that the defect makes in an atom's O 1s binding energy, in eV, with the defect in charge 0", "methods_and_checks": ["XPS binding energies by ΔSCF in VASP 6.6.1, with plane waves to 420 eV and PAW potentials, in the screened hybrid HSE06, the meta-GGA r²SCAN and the GGA PBEsol, each self-consistent. A binding energy is the total energy with one core electron taken from one atom, less the ground state's, with the atoms held. The valence electrons relax about the hole. The hole is spherical and has no spin, and the other core electrons are frozen, so there are no multiplets, spin–orbit splittings, satellites or widths. The structures were relaxed beforehand in our DFT code's HSE06. The runs have the one k-point (¼, ¼, ¼). The electron leaves the cell, and the hole's periodic images are removed by this study's own solution of Komsa and Pasquarello's model, with the layers' calculated optical permittivities. That leaves a lone hole at its nearest interface, with the thick layer on each side going on for ever, and with any layer of under 8.5 Å between them as it is. No layer has free carriers. The defect has the lowest form that a search found near its site, from starts that were built by rule or proposed by learned potentials. It's named as it was built, and its bonds show what it became. Only a few of the added and near atoms have a hole. Most near ones were picked for a bond to an added atom or for the largest change of their potential in our DFT code, so they aren't typical. Each charge has the spin that a search for lower electronic states found in our DFT code, and keeps it with the hole. Of the charges that stayed at the defect, those given are up to three that HSE06 has lowest as the Fermi level crosses the gap of Si, with the one at its top, and the neutral one of a bare O vacancy. None under −4 was tried, and those over +4 only for some impurities and added protons. The defect's own images are removed by that model too, with static permittivities, and its cell is lined up with the clean stack at the far atoms. Each binding energy is calculated as a difference from the same line in a gas, and put on an absolute scale by the measured O 1s at 539.9 eV in H₂O (as given in Huang, J. Chem. Theory Comput., 20, 7990, 2024). A shift uses no measured value. The valence edge of Si is its bulk's, at the layer's middle in the clean stack, in each functional's own bands, and a crystal's includes spin–orbit coupling. Its distance from this cell's last filled level is our DFT code's, with r²SCAN's for PBEsol. A measurement from the Fermi level is higher by that level's height over the edge. Against measurements, this study's HSE06 values (r²SCAN's at metals) were off on average by 0.32 eV (28.4%) in 55 shifts of atoms at interfaces or defects (with the right sign in 50 of the 51 of 0.3 eV or more), 0.33 eV (12.1%) in 16 shifts between layers (with the right sign in 16 of the 16 of 0.3 eV or more) and 0.42 eV (42% of a typical shift of 1 eV) in 38 lines counted from another element's or from a metal's Fermi level. Our marks are 25% with nine right signs in ten for each of the first two groups, and 0.5 eV for the third. By those, the first misses. Without GeO₂'s values, whose miss led us to change Ge's PAW file, the first group was 0.29 eV (26.6%) off, and the first misses. 49 more measured values have no calculated one. A measured peak's assignment to a bonding is itself often inferred, and some were measured on another shell, as Ga's and Ge's 3d. Of the shifts in the first two groups, O's 12 were 0.50 eV (32.1%) off. As a test of the frozen core, HSE06's shifts between gas molecules were set against all-electron ΔSCF in PySCF: O 1s was, on average over 15 shifts, 0.02 eV (1%) off. Each value is one atom's, in one small model, and atoms of one bonding differ by a few tenths of an eV in a glass. The core is frozen but for the hole."], "members": [{"member": "a dangling bond on O, backed by one Si (built at H153), 4.2 Å into the amorphous SiO₂ from interface 1: O152, 0.0 Å from the defect's centre, with bonds to two Si", "note": "With the defect in charge 0, the defect has rebonded, and left the site at which it was built; Si146 lies 1.4 Å from its own site in the clean stack.", "HSE06": -0.53, "r²SCAN": -0.52, "PBEsol": -0.49}, {"member": "a dangling bond on Si, backed by three O (built at H151), 4.8 Å into the amorphous SiO₂ from interface 2: O242, 1.6 Å from the defect's centre, with bonds to two Si", "HSE06": -0.11}, {"member": "a dangling bond on Si, backed by three Si (a centre of the Pb family) (built at H145), 1.1 Å into the Si from interface 1: O240, 3.6 Å from the defect's centre, with bonds to two Si", "HSE06": -0.02, "r²SCAN": -0.03, "PBEsol": -0.03}, {"member": "a dangling bond on Si, backed by three Si (a centre of the Pb family) (built at H148), 0.8 Å into the Si from interface 2: O226, 3.9 Å from the defect's centre, with bonds to two Si", "HSE06": -0.01, "r²SCAN": -0.01, "PBEsol": -0.02}, {"member": "a dangling bond on Si, backed by three Si (a centre of the Pb family) (built at H149), 0.9 Å into the Si from interface 2: O218, 3.9 Å from the defect's centre, with bonds to two Si", "HSE06": -0.02, "r²SCAN": -0.02, "PBEsol": -0.03}, {"member": "a dangling bond on Si, backed by two O and one Si (built at H147), 1.4 Å into the amorphous SiO₂ from interface 1: O199, 1.7 Å from the defect's centre, with bonds to two Si", "HSE06": -0.17, "r²SCAN": -0.16, "PBEsol": -0.16}], "agreement": {"margin": 0.1, "all methods": {"on_each_member's_sign": {"agree": 2, "disagree": 0, "too_close_to_tell": 3}, "on_each_pair's_order": {"agree": 7, "disagree": 0, "too_close_to_tell": 3}}, "r²SCAN against HSE06": {"on_each_member's_sign": {"agree": 2, "disagree": 0, "too_close_to_tell": 3}, "on_each_pair's_order": {"agree": 7, "disagree": 0, "too_close_to_tell": 3}, "mean_difference": 0.002, "mean_absolute_difference_as_percent_of_the_mean_size": 4.0, "mean_absolute_difference_in_changes_between_members_as_percent_of_their_mean_size": 4.2}, "PBEsol against HSE06": {"on_each_member's_sign": {"agree": 2, "disagree": 0, "too_close_to_tell": 3}, "on_each_pair's_order": {"agree": 7, "disagree": 0, "too_close_to_tell": 3}, "mean_difference": 0.004, "mean_absolute_difference_as_percent_of_the_mean_size": 10.7, "mean_absolute_difference_in_changes_between_members_as_percent_of_their_mean_size": 10.1}}}, {"quantity": "the change that the defect makes in an atom's O 1s binding energy, in eV, with the defect in charge −1", "methods_and_checks": ["XPS binding energies by ΔSCF in VASP 6.6.1, with plane waves to 420 eV and PAW potentials, in the screened hybrid HSE06, the meta-GGA r²SCAN and the GGA PBEsol, each self-consistent. A binding energy is the total energy with one core electron taken from one atom, less the ground state's, with the atoms held. The valence electrons relax about the hole. The hole is spherical and has no spin, and the other core electrons are frozen, so there are no multiplets, spin–orbit splittings, satellites or widths. The structures were relaxed beforehand in our DFT code's HSE06. The runs have the one k-point (¼, ¼, ¼). The electron leaves the cell, and the hole's periodic images are removed by this study's own solution of Komsa and Pasquarello's model, with the layers' calculated optical permittivities. That leaves a lone hole at its nearest interface, with the thick layer on each side going on for ever, and with any layer of under 8.5 Å between them as it is. No layer has free carriers. The defect has the lowest form that a search found near its site, from starts that were built by rule or proposed by learned potentials. It's named as it was built, and its bonds show what it became. Only a few of the added and near atoms have a hole. Most near ones were picked for a bond to an added atom or for the largest change of their potential in our DFT code, so they aren't typical. Each charge has the spin that a search for lower electronic states found in our DFT code, and keeps it with the hole. Of the charges that stayed at the defect, those given are up to three that HSE06 has lowest as the Fermi level crosses the gap of Si, with the one at its top, and the neutral one of a bare O vacancy. None under −4 was tried, and those over +4 only for some impurities and added protons. The defect's own images are removed by that model too, with static permittivities, and its cell is lined up with the clean stack at the far atoms. Each binding energy is calculated as a difference from the same line in a gas, and put on an absolute scale by the measured O 1s at 539.9 eV in H₂O (as given in Huang, J. Chem. Theory Comput., 20, 7990, 2024). A shift uses no measured value. The valence edge of Si is its bulk's, at the layer's middle in the clean stack, in each functional's own bands, and a crystal's includes spin–orbit coupling. Its distance from this cell's last filled level is our DFT code's, with r²SCAN's for PBEsol. A measurement from the Fermi level is higher by that level's height over the edge. Against measurements, this study's HSE06 values (r²SCAN's at metals) were off on average by 0.32 eV (28.4%) in 55 shifts of atoms at interfaces or defects (with the right sign in 50 of the 51 of 0.3 eV or more), 0.33 eV (12.1%) in 16 shifts between layers (with the right sign in 16 of the 16 of 0.3 eV or more) and 0.42 eV (42% of a typical shift of 1 eV) in 38 lines counted from another element's or from a metal's Fermi level. Our marks are 25% with nine right signs in ten for each of the first two groups, and 0.5 eV for the third. By those, the first misses. Without GeO₂'s values, whose miss led us to change Ge's PAW file, the first group was 0.29 eV (26.6%) off, and the first misses. 49 more measured values have no calculated one. A measured peak's assignment to a bonding is itself often inferred, and some were measured on another shell, as Ga's and Ge's 3d. Of the shifts in the first two groups, O's 12 were 0.50 eV (32.1%) off. As a test of the frozen core, HSE06's shifts between gas molecules were set against all-electron ΔSCF in PySCF: O 1s was, on average over 15 shifts, 0.02 eV (1%) off. Each value is one atom's, in one small model, and atoms of one bonding differ by a few tenths of an eV in a glass. The core is frozen but for the hole."], "members": [{"member": "a dangling bond on Si, backed by three Si (a centre of the Pb family) (built at H145), 0.7 Å into the Si from interface 1: O240, 3.5 Å from the defect's centre, with bonds to two Si", "HSE06": -0.49, "r²SCAN": -0.47, "PBEsol": -0.42}, {"member": "a dangling bond on Si, backed by three Si (a centre of the Pb family) (built at H148), 0.3 Å into the Si from interface 2: O226, 3.7 Å from the defect's centre, with bonds to two Si", "HSE06": -0.44, "r²SCAN": -0.42, "PBEsol": -0.37}, {"member": "a dangling bond on Si, backed by three Si (a centre of the Pb family) (built at H149), 0.4 Å into the Si from interface 2: O218, 3.7 Å from the defect's centre, with bonds to two Si", "HSE06": -0.48, "r²SCAN": -0.46, "PBEsol": -0.41}], "agreement": {"margin": 0.1, "all methods": {"on_each_member's_sign": {"agree": 3, "disagree": 0}, "on_each_pair's_order": {"agree": 0, "disagree": 0, "too_close_to_tell": 3}}, "r²SCAN against HSE06": {"on_each_member's_sign": {"agree": 3, "disagree": 0}, "on_each_pair's_order": {"agree": 0, "disagree": 0, "too_close_to_tell": 3}, "mean_difference": 0.02, "mean_absolute_difference_as_percent_of_the_mean_size": 4.3, "mean_absolute_difference_in_changes_between_members_as_percent_of_their_mean_size": null}, "PBEsol against HSE06": {"on_each_member's_sign": {"agree": 3, "disagree": 0}, "on_each_pair's_order": {"agree": 0, "disagree": 0, "too_close_to_tell": 3}, "mean_difference": 0.07, "mean_absolute_difference_as_percent_of_the_mean_size": 14.9, "mean_absolute_difference_in_changes_between_members_as_percent_of_their_mean_size": null}}}, {"quantity": "the change that the defect makes in an atom's Si 2p binding energy, in eV, with the defect in charge −1", "methods_and_checks": ["XPS binding energies by ΔSCF in VASP 6.6.1, with plane waves to 420 eV and PAW potentials, in the screened hybrid HSE06, the meta-GGA r²SCAN and the GGA PBEsol, each self-consistent. A binding energy is the total energy with one core electron taken from one atom, less the ground state's, with the atoms held. The valence electrons relax about the hole. The hole is spherical and has no spin, and the other core electrons are frozen, so there are no multiplets, spin–orbit splittings, satellites or widths. The structures were relaxed beforehand in our DFT code's HSE06. The runs have the one k-point (¼, ¼, ¼). The electron leaves the cell, and the hole's periodic images are removed by this study's own solution of Komsa and Pasquarello's model, with the layers' calculated optical permittivities. That leaves a lone hole at its nearest interface, with the thick layer on each side going on for ever, and with any layer of under 8.5 Å between them as it is. No layer has free carriers. The defect has the lowest form that a search found near its site, from starts that were built by rule or proposed by learned potentials. It's named as it was built, and its bonds show what it became. Only a few of the added and near atoms have a hole. Most near ones were picked for a bond to an added atom or for the largest change of their potential in our DFT code, so they aren't typical. Each charge has the spin that a search for lower electronic states found in our DFT code, and keeps it with the hole. Of the charges that stayed at the defect, those given are up to three that HSE06 has lowest as the Fermi level crosses the gap of Si, with the one at its top, and the neutral one of a bare O vacancy. None under −4 was tried, and those over +4 only for some impurities and added protons. The defect's own images are removed by that model too, with static permittivities, and its cell is lined up with the clean stack at the far atoms. Each binding energy is calculated as a difference from the same line in a gas, and put on an absolute scale by the measured Si 2p at 107.3 eV in SiH₄ (as given in Ozaki, arXiv:1607.05544, 2016). A shift uses no measured value. The valence edge of Si is its bulk's, at the layer's middle in the clean stack, in each functional's own bands, and a crystal's includes spin–orbit coupling. Its distance from this cell's last filled level is our DFT code's, with r²SCAN's for PBEsol. A measurement from the Fermi level is higher by that level's height over the edge. Against measurements, this study's HSE06 values (r²SCAN's at metals) were off on average by 0.32 eV (28.4%) in 55 shifts of atoms at interfaces or defects (with the right sign in 50 of the 51 of 0.3 eV or more), 0.33 eV (12.1%) in 16 shifts between layers (with the right sign in 16 of the 16 of 0.3 eV or more) and 0.42 eV (42% of a typical shift of 1 eV) in 38 lines counted from another element's or from a metal's Fermi level. Our marks are 25% with nine right signs in ten for each of the first two groups, and 0.5 eV for the third. By those, the first misses. Without GeO₂'s values, whose miss led us to change Ge's PAW file, the first group was 0.29 eV (26.6%) off, and the first misses. 49 more measured values have no calculated one. A measured peak's assignment to a bonding is itself often inferred, and some were measured on another shell, as Ga's and Ge's 3d. Of the shifts in the first two groups, Si's 36 were 0.20 eV (10.8%) off. As a test of the frozen core, HSE06's shifts between gas molecules were set against all-electron ΔSCF in PySCF: Si 2p was, on average over 5 shifts, 0.26 eV (12%) too large. Each value is one atom's, in one small model, and atoms of one bonding differ by a few tenths of an eV in a glass. The core is frozen but for the hole."], "members": [{"member": "a dangling bond on Si, backed by three Si (a centre of the Pb family) (built at H145), 0.7 Å into the Si from interface 1: Si133, 0.0 Å from the defect's centre, with bonds to three Si", "HSE06": -1.48, "r²SCAN": -1.47, "PBEsol": -1.25}, {"member": "a dangling bond on Si, backed by three Si (a centre of the Pb family) (built at H148), 0.3 Å into the Si from interface 2: Si9, 0.0 Å from the defect's centre, with bonds to three Si", "HSE06": -1.53, "r²SCAN": -1.52, "PBEsol": -1.31}, {"member": "a dangling bond on Si, backed by three Si (a centre of the Pb family) (built at H149), 0.4 Å into the Si from interface 2: Si5, 0.0 Å from the defect's centre, with bonds to three Si", "HSE06": -1.53, "r²SCAN": -1.52, "PBEsol": -1.3}], "agreement": {"margin": 0.1, "all methods": {"on_each_member's_sign": {"agree": 3, "disagree": 0}, "on_each_pair's_order": {"agree": 0, "disagree": 0, "too_close_to_tell": 3}}, "r²SCAN against HSE06": {"on_each_member's_sign": {"agree": 3, "disagree": 0}, "on_each_pair's_order": {"agree": 0, "disagree": 0, "too_close_to_tell": 3}, "mean_difference": 0.01, "mean_absolute_difference_as_percent_of_the_mean_size": 0.7, "mean_absolute_difference_in_changes_between_members_as_percent_of_their_mean_size": null}, "PBEsol against HSE06": {"on_each_member's_sign": {"agree": 3, "disagree": 0}, "on_each_pair's_order": {"agree": 0, "disagree": 0, "too_close_to_tell": 3}, "mean_difference": 0.227, "mean_absolute_difference_as_percent_of_the_mean_size": 15.0, "mean_absolute_difference_in_changes_between_members_as_percent_of_their_mean_size": null}}}]}